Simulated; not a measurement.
{"formula": "Mg2TeSe", "space_group": "Cm", "property": "point defect", "of": {"defect": "Se on Te's site", "site": ["Te", "2a", 0.6741, 0, 0.5307]}, "method": {"name": "DD-RSH-CAM supercell at one k-point, with the atoms held where r²SCAN+rVV10 left them after a search in PBEsol, and corrected for its size", "program": "VASP 6.6.1, with our DFT code for the band gap and the permittivities, and pydefect 0.10.1 for the correction"}, "notes": ["Charges from +2 to −2 were calculated, in a supercell of 48 atoms whose images lie 11.5 Å apart. There, at one mean-value k-point, away from Γ, VASP relaxed 18 defect structures with PBEsol, and then, with r²SCAN+rVV10, the best at each charge that the defect held. A relaxation stops, often at its first step in the second functional, once it is predicted to gain under 4 meV more in the first or 8 meV in the second, and that gain is counted. One that runs out of steps may have up to 50 meV left. The size correction (after Kumagai and Oba) uses a static permittivity of 7.0 to 7.1 by axis. Of two sites it is on the one that is lowest at a charge of 0, by 0.00 eV in PBEsol. Its other charges were started only there, and on another site its levels may differ.", "An electron that might trap itself beside it wasn't sought. Only the nearest neighbours are listed, so longer bonds may be left out.", "The remaining notes are on the crystal's structure and ground state.", "The gap in r²SCAN+rVV10 is typically 20 to 30% too narrow, by our tests.", "With spin–orbit coupling a gap in r²SCAN+rVV10 is usually too narrow, so it needn't be nearer the real one than the gap without."], "caution": "Some of these results are doubtful; see the notes after them.", "values": {"host_band_gap_eV": 3.75, "stable_charges": [0], "transition_levels": []}, "structure": {"cell": {"a": 14.476, "b": 4.377, "c": 7.567, "beta": 100.3}, "sites": [["Mg", "2a", 0, 0, 0], ["Mg", "2a", 0.2345, 0, 0.7426], ["Mg", "2a", 0.4795, 0, 0.4596], ["Mg", "2a", 0.7451, 0, 0.2121], ["Te", "2a", 0.4294, 0, 0.7971], ["Te", "2a", 0.6741, 0, 0.5307], ["Se", "2a", 0.1814, 0, 0.0488], ["Se", "2a", 0.9257, 0, 0.2862]], "relaxed_in": "r²SCAN+rVV10", "starting_structure": "a calculated one from the Alexandria database"}, "ground_state": {"method": "r²SCAN+rVV10", "program": "our DFT code", "energy_above_hull_meV_per_atom": 26, "magnetic_order": "none"}, "notes_on_the_results": {"notes": ["VASP then ran DD-RSH-CAM on two of the defect's structures and on the perfect cell, with the atoms held. Those are the states that were stable in r²SCAN or might become so, and the hybrid hasn't tested any other charge. The valence-band top is the perfect cell's highest level, moved by r²SCAN's step from its k-point to the true top, and the gap of 3.7 eV is DD-RSH-CAM's by our DFT code. These values leave out spin–orbit coupling, which narrows the ground state's gap by 0.10 eV. DD-RSH-CAM's share of exact exchange falls from 100% at short range to 21% at long range, which is the inverse of the crystal's electronic permittivity, and is half way between at 0.4 Å.", "The defect is neutral at every Fermi level, with no level found in the gap. No positive state was found to be stable in the gap (though the crossing (+2/0) lies only 0.34 eV inside the valence band). No negative state was found to be stable in the gap.", "Counting from the valence-band top, the study from r²SCAN+rVV10's energies, in HSE06's gap of 3.0 eV, has no level in the gap.", "At a charge of 0, it has 4 Mg at 2.60 Å, where Te had 4 Mg at 2.77 Å.", "Another form of this crystal is 3 meV per atom lower, so this one may be unstable to a distortion that this supercell can't hold."], "on_the_method": {"known_error": "This sort of defect wasn't checked systematically, but donors' levels deeper than 0.1 eV were 0.4 eV from measured ones on average, and anion vacancies' 0.2 eV."}}, "run_times": {"this_property": ["Our DFT code, r²SCAN DFPT permittivity and Born charges with their ground state (8 atoms, 72 k-points, further k-points of its own for the field's response): 25 s on 16 vCPUs (AMD EPYC).", "Our DFT code, RPA@r²SCAN dielectric matrix at one q-point with its ground state (8 atoms, 3 k-points, 984 empty bands, 150 eV screening cutoff): 13 s on 16 vCPUs (AMD EPYC).", "Our DFT code, DD-RSH-CAM single point (8 atoms, 48 k-points): 38 s on 16 vCPUs (AMD EPYC).", "Our DFT code, DD-RSH-CAM's screened stand-in single point with band energies (8 atoms, 48 k-points, bands at 1 k-point): 51 s on 16 vCPUs (AMD EPYC).", "Our DFT code, r²SCAN single point, 2 runs (8 atoms): 9 s (48 k-points) and 21 s (160 k-points) on 4 vCPUs (AMD EPYC).", "Our DFT code, r²SCAN single point with band energies, 3 runs (8 atoms, 48 k-points): from 12 s (bands at 16 k-points) to 26 s (bands at 97 k-points) on 4 vCPUs (AMD EPYC), summing to 50 s.", "Our DFT code, HSE06 single point with band energies (8 atoms, 48 k-points, bands at 1 k-point): 46 s on 16 vCPUs (AMD EPYC).", "Our DFT code, r²SCAN single point with band energies (8 atoms, 80 k-points, bands at 4 k-points): 24 s on 4 vCPUs (Intel Xeon).", "Our DFT code, r²SCAN DFPT Γ-point phonons, permittivity and Born charges with their ground state (8 atoms, 72 k-points, further k-points of its own for the field's response): 55 s on 16 vCPUs (Intel Xeon).", "pydefect, finite-size charge corrections, 22 runs: 1 to 3 s each on 4 vCPUs (AMD EPYC), summing to 40 s.", "Its runs, timed or not, include those on the perfect crystal, and the semilocal search for the defect's structures."]}}